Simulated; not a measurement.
{"formula": "NaIn", "space_group": "Fd-3m", "property": "electron–phonon coupling and superconductivity", "method": {"name": "Harmonic phonons and their coupling to the electrons by linear response in r²SCAN, without spin–orbit coupling, and then the isotropic Eliashberg equations, with an assumed μ* of 0.13, the conventional value (arXiv:cond-mat/9604124), which we take at the phonons' root mean square energy", "program": "dft", "known_error": "In our tests on 39 superconductors it gave 0.3 to 5.5 times the measured transition temperature, and typically 1.3 times, on 20 its λ was typically 1.5 times the value inferred from experiment, and a few metals that hardly superconduct, or don't, got transitions of up to 12 K."}, "notes": ["The mesh of phonons stands for a supercell 13 Å wide. The electrons' smearing of 0.4 eV, with which the phonons were calculated, can hide a weak charge-density wave. For the sums over the Fermi surface, the phonons and their coupling were interpolated onto a much denser mesh.", "A transition temperature of zero means that none was found down to 0.1 K."], "caution": "Some of these results are doubtful; see the notes after them.", "values": {"electron_phonon_coupling_lambda": 0.22, "lambda_by_the_element_that_moves": {"Na": 0.05, "In": 0.17}, "three_lowest_branches_share_of_lambda_percent": 46, "most_strongly_coupled_share_of_the_zone_that_gives_half_of_lambda_percent": 18, "superconducting_temperature_K": 0.0, "superconducting_temperature_at_other_mu_star_K": {"0.10": 0, "0.16": 0}, "superconducting_temperature_anisotropic_K": 0.0, "sommerfeld_coefficient_with_phonon_enhancement_mJ_per_K2_per_mol_of_formula_units": 0.92, "states_of_both_spins_at_fermi_level_per_eV_per_atom": 0.16, "plasma_energy_eV": 2.9, "root_mean_square_fermi_speed_1e6_m_per_s": 0.71, "coupling_weighted_logarithmic_mean_phonon_energy_meV": 8.6, "coupling_weighted_root_mean_square_phonon_energy_meV": 11, "lambda_times_mean_square_phonon_energy_meV2": 27, "phonon_energy_below_which_half_of_lambda_lies_meV": 9.8, "highest_phonon_energy_meV": 24}, "structure": {"origin_choice": 2, "cell": {"a": 7.322}, "sites": [["Na", "8a", 0.125, 0.125, 0.125], ["In", "8b", 0.375, 0.375, 0.375]], "relaxed_in": "r²SCAN", "starting_structure": "a measured one from the Crystallography Open Database"}, "ground_state": {"method": "r²SCAN", "program": "dft", "energy_above_hull_meV_per_atom": 0, "magnetic_order": "none"}, "notes_on_the_results": {"notes": ["With an eighth of the points on the mesh for the Fermi surface, λ comes out 2% higher. The full mesh's density of states is within 3% of the converged one. The phonons' own mesh wasn't refined. At q = (0.5, 0.5, 0.5) in the reciprocal axes of the cell that is given, where a distortion would double the primitive cell, the phonons are merely interpolated, so an instability there could be missed.", "The remaining notes are on the crystal's structure and ground state.", "Learned potentials relaxed some other structures of this formula and put them higher, and DFT didn't calculate them, so one may still be lower."]}, "run_times": {"this_property": ["r²SCAN single point (4 atoms, 5×5×5 k-mesh): 4 s on 4 vCPUs (Intel Xeon).", "r²SCAN relaxation, 2 runs (4 atoms, 4 steps): 7 s (7×7×7 k-mesh) and 16 s (13×13×13 k-mesh) on 4 vCPUs (Intel Xeon).", "r²SCAN DFPT electron–phonon coupling with its ground state, Boltzmann resistivity and Eliashberg equations (4 atoms, 432 k-points, 16-point q-mesh, 8,192-point fine k- and q-mesh): 8.2 min on 16 vCPUs (Intel Xeon).", "Together these used 2.2 vCPU-hours."]}}